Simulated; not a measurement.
{"property": "capture of carriers at a defect's level", "host": "α-Al₂O₃", "formula": "Al2O3", "space_group": "R-3c", "defect": "Ga on a site of Al next to Ga on a site of Al", "symbol": "Ga_Al–Ga_Al", "level": "(0/-1)", "series": ["Capture at the levels of Ga_Al–Ga_Al in α-Al₂O₃", "Capture at the (0/-1) level of Ga_Al in α-Al₂O₃, alone and with a neighbouring defect"], "method": "Every value is calculated by DFT, and not measured, in our plane-wave PAW DFT code. Each is under its method's name: the screened hybrid HSE06; DD-r²SCAN, which is r²SCAN with a share of 1/ε∞ = 0.322 of unscreened exact exchange; the middle-range hybrid HISS; or plain r²SCAN, whose gap is too narrow. The cell has 190 sites, on r²SCAN's lattice, with one mean-value k-point and smooth cutoffs centred on 510 eV (HSE06 and HISS) and 540 eV (DD-r²SCAN and r²SCAN). Each charge's start came from a search of many sites, shapes and spins in r²SCAN and HSE06, on an earlier build. HSE06 relaxed those starts. To find two states that a downhill path joins, one charge's structure is then given the other charge and relaxed. Each method relaxed both states at those spins, and followed each along the line through the minima, with closed shells kept unpolarised. Lower electronic states were searched for at both minima's structures, and not at the other points. The points take a looser SCF tolerance than the default, which moved a test's energy by under 0.2 meV. Where the carrier leaves its orbital on the defect, the difference of the two curves is extended as a straight line. Levels have Kumagai and Oba's correction (Phys. Rev. B 89, 195205), and count from that method's own band edges. The ions beyond the cell are added, as a second vibration that a point charge displaces, to the relaxation energies, Huang–Rhys factors, light, barriers and cross-sections. Cross-sections follow Alkauskas, Yan and Van de Walle (Phys. Rev. B 90, 075202), on each method's anharmonic curves. All take HSE06's electron–phonon coupling with the bands within 26 meV of the edge, uncorrected for the cell's charge, and a point charge's Sommerfeld factor at HSE06's harmonic mean mass. That analysis is by our own code. There is no spin–orbit coupling, dispersion term, vibrational entropy or narrowing of the gap by vibrations.", "lab_check": {"result": "This kind missed most of the marks that were set before it was compared with measurements. Only its levels passed. The figures are HSE06's, mostly for Si, Ge and GaN, and no gate oxide or silicon nitride was checked.", "levels": "Passed in HSE06 and DD-r²SCAN, and missed in the other two. 55 of 57 were found, and missed by 0.13 eV on average (10% of the gap), and by up to 0.67. DD-r²SCAN's missed by 0.13, HISS's by 0.18 and r²SCAN's by 0.28. Differences within a host missed by 0.14 eV, which is 90% of their mean size, though those over 0.2 eV had the right sign in 93% of pairs. The only three in oxides (Ga₂O₃ and ZnO) were all about 0.4 eV too shallow (34 to 71% of their depth). HSE06's gaps of GaN and AlN are 8% too narrow, and the other hybrids' 5 to 16% too wide. Oxides' gaps may be further off.", "relaxation_energies": "Missed. 20 were too large by 0.17 eV on average (53% of the measured mean), as an offset and not a factor, and the other hybrids' were larger still. In GaN about 0.07 eV of that comes from how the measured ones are defined. Changes within a host were good to 28%, and those over 0.1 eV had the right sign in 96% of pairs. Ten phonon energies were 37% too low, largely as they leave out the ions beyond the cell.", "light": "Missed. All 16 energies were too low, by 0.45 eV on average (17%; DD-r²SCAN's missed by 12% and HISS's by 11%) and by up to 1.3 in ZnO, though changes over 0.2 eV within a host all had the right sign. Ten widths in GaN were within 11% on average, but their order was unreliable.", "cross_sections": "Missed badly. 30 of 44 got a value. The 16 that release under three times their relaxation energy were off by a median factor of 10, and by up to 10⁵. The other 14 were off by a median factor of about 6,000, and by up to 10¹⁰ or more, nearly all too low, as were all 7 at attractive centres.", "barriers": "Missed. The cross-sections' own had a value for only 11, which missed by 0.02 eV on average, or as much as their size. Of the 16 classical barriers on the curves, 8 were under 0.1 eV, and the rest were 0.12 to 2.3 eV. So a high barrier or a small cross-section here doesn't show that the real capture is slow."}, "known_error": "A random sample, of 69 levels of 25 defects, was repeated in HSE06 in a cell about twice as large, at one k-point. In gaps over 2 eV the levels moved by 0.3% of the gap on average, the relaxation energies by 1.5% of their mean and the barriers by 5% of theirs. In narrower gaps those were 1.3%, 7% and 27%, the last mostly in a few cases. Cross-sections typically moved under twofold, but at worst by over 10⁵ (in Ge). By the later, fuller set of those repeats, about one in nine distances between the minima, and one in seven Huang–Rhys factors, moved by 10% or more. Searching 26 crossings in all coordinates changed their barriers by about 20% of their mean, and lowered 5 by over 0.1 eV. In a small cell, VASP's HSE06 repeated 172 sums of the two relaxation energies to 0.3% of their mean in the wider gaps, and to 0.5% in the narrower. In one more it ended in another electronic state, and was 55% higher. A barrier that rests on an extended curve is rough. Searching 61 defects again, with three times the random moves, found a lower state at 7 of their 183 stable charges (4%).", "definitions": "Q is the mass-weighted distance along the straight line from the higher charge's minimum (x = 0) to the lower's (x = 1). A charge's relaxation energy is its energy at the other's structure above its own minimum. Its phonon energy is from the cell's curvature along Q about that minimum, and its Huang–Rhys factor counts the phonons in its relaxation. A barrier on the curves is the least classical energy at which the two states meet, with the carrier at its band's edge. Tunnelling or a crossing off the line can make a real activation energy far lower, and a repulsive centre's field adds to it. Marcus's is (released − λ)²/4λ, for the mean relaxation energy λ, where the two are within twofold. A capture is inverted if it releases more than the final charge's relaxation energy. Light's energies are vertical ones, between the level and that band's edge. They're given where they lie in the gap and both charges keep the carrier on the defect, and don't show that it glows. A width is at half height, for a Gaussian. It takes one vibration along the line for all those in the cell, and so is narrower than they would give wherever soft and stiff ones both take part. A cross-section is for direct capture by many phonons alone, into one final structure, and is the coefficient over √(3kT/m), with the density-of-states mass. It leaves out capture through excited or hydrogen-like states, other vibrations, Auger capture and light, so a real one can be far larger. The carrier is taken to be in its band, though many oxides trap holes by themselves. A host's atom between the sites, with an empty site beside it, has sometimes just swung aside by about 1 Å, with its bonds whole. A small v is a vacancy.", "notes_with_values_in_HSE06_unless_they_name_another_method": ["Some of these results are doubtful; see the notes after them."], "band_gap_eV": {"HSE06": 8.11, "DD-r²SCAN": 10.15, "HISS": 9.45, "r²SCAN": 7.15}, "level_above_valence_band_eV": {"HSE06": 7.79, "DD-r²SCAN": 9.08, "HISS": 8.66, "r²SCAN": 6.97}, "distance_between_the_minima_u½Å": {"HSE06": 2.37, "DD-r²SCAN": 2.47, "HISS": 2.5, "r²SCAN": 2.32}, "longest_move_of_an_atom_Å": {"HSE06": 0.19, "DD-r²SCAN": 0.21, "HISS": 0.21, "r²SCAN": 0.19}, "part_of_each_relaxation_energy_from_ions_beyond_the_cell_eV": 0.39, "states": [{"charge": 0, "net_spin_μB": 0, "structure_in_HSE06": "One Ga lies on a 6-fold site of Al, with 6 O at 1.89 to 2.05 Å. One Ga lies on a 6-fold site of Al, with 6 O at 1.89 to 2.05 Å. Those two atoms are 2.84 Å apart.", "relaxation_energy_eV": {"HSE06": 1.98, "DD-r²SCAN": 2.19, "HISS": 2.21, "r²SCAN": 1.91}, "phonon_energy_meV": {"HSE06": 52, "DD-r²SCAN": 53, "HISS": 53, "r²SCAN": 52}, "Huang_Rhys_factor": {"HSE06": 34.0, "DD-r²SCAN": 38.0, "HISS": 38.0, "r²SCAN": 33.0}}, {"charge": -1, "net_spin_μB": 1, "structure_in_HSE06": "One Ga lies on a 6-fold site of Al, with 6 O at 1.98 to 2.29 Å. One Ga lies on a 6-fold site of Al, with 6 O at 1.86 to 2.12 Å. Those two atoms are 2.85 Å apart.", "relaxation_is_a_rough_one_from_an_extended_curve_in": "HSE06, DD-r²SCAN, HISS and r²SCAN", "relaxation_energy_eV": {"HSE06": 1.55, "DD-r²SCAN": 1.94, "HISS": 2.01, "r²SCAN": 1.33}, "phonon_energy_meV": {"HSE06": 44, "DD-r²SCAN": 47, "HISS": 47, "r²SCAN": 43}, "Huang_Rhys_factor": {"HSE06": 30.0, "DD-r²SCAN": 37.0, "HISS": 38.0, "r²SCAN": 26.0}}], "electron_capture": {"reaction": "Ga_Al–Ga_Al(0) + e⁻ → Ga_Al–Ga_Al(-1)", "centre": "neutral", "energy_released_eV": {"HSE06": 0.32, "DD-r²SCAN": 1.07, "HISS": 0.79, "r²SCAN": 0.18}, "barrier_rests_on_an_extended_curve_in": "HSE06, DD-r²SCAN, HISS and r²SCAN", "Marcus's_barrier_eV": {"HSE06": 0.3, "DD-r²SCAN": 0.12, "HISS": 0.21, "r²SCAN": 0.32}, "absorbed_light_that_frees_the_carrier_eV": {"HSE06": 2.3, "DD-r²SCAN": 3.26, "HISS": 3.0, "r²SCAN": 2.09}, "direct_multiphonon_cross_section_at_300_K_cm²": {"HSE06": 3.9e-17, "DD-r²SCAN": 1.7e-14, "HISS": 6.6e-16, "r²SCAN": 2.3e-17}, "its_range_among_the_hybrids_in_decades": 2.6, "in_HSE06": {"coupling_eV_per_u½Å": 0.31, "coupling_taken_at": "Ga_Al–Ga_Al(-1)", "Sommerfeld_factor_at_300_K": 1.0, "coefficient_at_300_K_cm³_per_s": 7.3e-10, "cross_section_cm²": {"150 K": 1.6e-18, "450 K": 2.9e-16}, "its_activation_energy_near_300_K_eV": 0.14}}, "hole_capture": {"reaction": "Ga_Al–Ga_Al(-1) + h⁺ → Ga_Al–Ga_Al(0)", "centre": "attractive", "energy_released_eV": {"HSE06": 7.79, "DD-r²SCAN": 9.08, "HISS": 8.66, "r²SCAN": 6.97}, "barrier_on_the_curves_eV": {"HSE06": "over 2.5", "DD-r²SCAN": "over 2.5", "HISS": "over 2.5", "r²SCAN": "over 2.5"}, "Marcus's_barrier_eV": {"HSE06": "over 2.5", "DD-r²SCAN": "over 2.5", "HISS": "over 2.5", "r²SCAN": "over 2.5"}, "emitted_light_eV": {"HSE06": 5.81, "DD-r²SCAN": 6.89, "HISS": 6.45, "r²SCAN": 5.06}, "its_width_at_0_K_eV": {"HSE06": 0.81, "DD-r²SCAN": 0.83, "HISS": 0.83, "r²SCAN": 0.8}, "doubts_on_the_cross_section": "In HSE06 the capture releases over three times its relaxation energy, where one vibration gives far too little, and other routes usually take over. An attractive centre often captures much faster through its hydrogen-like states.", "direct_multiphonon_cross_section_at_300_K_cm²": {"HSE06": "under 1e-24", "DD-r²SCAN": "under 1e-24", "HISS": "under 1e-24", "r²SCAN": "under 1e-24"}, "in_HSE06": {"coupling_eV_per_u½Å": 0.026, "coupling_taken_at": "Ga_Al–Ga_Al(-1)", "Sommerfeld_factor_at_300_K": 15.0}}, "agreement_between_methods": {"the_level_lies": {"in the gap's upper half": "HSE06, DD-r²SCAN, HISS and r²SCAN"}, "the_lower_barrier_on_the_curves_is": {"the electron's": "HSE06, DD-r²SCAN, HISS and r²SCAN"}, "the_electron's_capture_is": {"not inverted": "HSE06, DD-r²SCAN, HISS and r²SCAN"}, "the_hole's_capture_is": {"inverted": "HSE06, DD-r²SCAN, HISS and r²SCAN"}, "range_of_λ_among_the_hybrids_as_percent_of_its_mean": 18}, "atoms_in_HSE06": {"orbital_that_takes_the_carrier": "By Löwdin's projections at x = 0.5 and one k-point, which can make like atoms differ, it has 37% on Ga1 (mostly s), 7% on O3 (mostly p), 6% on O6 (mostly p) and 6% on O2 (mostly p), and 8% on the half of the atoms that is furthest from the defect.", "bonds_and_near_distances_that_change_most_Å_from_0_to_-1": ["O4–Ga1 2.050 → 2.286", "O9–Ga1 2.052 → 2.275", "O7–Ga1 2.051 → 2.271", "O3–Ga1 1.893 → 1.999", "O6–Ga1 1.894 → 1.998", "O2–Ga1 1.889 → 1.980"], "columns": "atom | place at x = 0, in Å from the defect's middle | move to x = 1, in Å | moments at x = 0 and 1, in μB | Bader charges likewise", "nearest_atoms": ["Ga1 | 0.00 -1.39 0.30 | 0.00 0.00 0.19 | 0.00 0.39 | 2.04 1.46", "Ga2 | 0.00 1.39 -0.30 | 0.00 -0.04 -0.01 | 0.00 0.01 | 2.04 2.04", "O1 | 0.96 2.81 -1.10 | 0.00 -0.01 0.00 | 0.00 0.00 | -1.62 -1.62", "O2 | -0.96 -2.81 1.10 | -0.10 -0.14 0.01 | 0.00 0.10 | -1.62 -1.65", "O3 | -0.76 0.14 1.13 | -0.09 0.17 0.02 | 0.00 0.11 | -1.55 -1.57", "O4 | 0.76 -0.14 -1.13 | 0.02 0.05 -0.08 | 0.00 0.04 | -1.55 -1.57", "O5 | -1.72 1.49 -1.10 | -0.01 0.01 -0.01 | 0.00 0.00 | -1.62 -1.62", "O6 | 1.72 -1.49 1.10 | 0.18 -0.01 0.01 | 0.00 0.10 | -1.62 -1.65", "O7 | -1.48 -1.39 -1.11 | -0.05 -0.02 -0.07 | 0.00 0.04 | -1.65 -1.68", "O8 | 1.48 1.39 1.11 | 0.00 0.00 0.00 | 0.00 0.00 | -1.65 -1.66", "O9 | 0.75 -2.67 -1.11 | 0.04 -0.03 -0.07 | 0.00 0.04 | -1.65 -1.68", "O10 | -0.75 2.67 1.11 | 0.01 0.06 0.00 | 0.00 0.01 | -1.65 -1.66"]}, "curves_in_HSE06": {"columns": "x | Q in u½Å | the cell's energy in eV above its own minimum, of Ga_Al–Ga_Al(0) | of Ga_Al–Ga_Al(-1). Brackets mark a point that the curve leaves out, as one charge's electrons are changing their state there or before it, and a dash one that wasn't obtained.", "points": ["-1.12 | -2.66 | 2.618 | (3.299)", "-0.84 | -1.99 | 1.416 | (2.103)", "-0.56 | -1.34 | 0.614 | (1.300)", "-0.29 | -0.68 | 0.152 | (0.819)", "0.00 | 0.00 | 0.000 | (0.595)", "0.25 | 0.59 | 0.109 | (0.487)", "0.50 | 1.19 | 0.423 | 0.288", "0.75 | 1.78 | 0.922 | 0.081", "1.00 | 2.37 | 1.588 | 0.000", "1.34 | 3.17 | 2.715 | 0.152", "1.67 | 3.95 | 4.046 | 0.595", "2.03 | 4.81 | 5.710 | 1.387", "2.42 | 5.75 | 7.726 | 2.581"]}, "host_crystal": {"primitive_cell_Å": ["-4.7596 0.0000 0.0000", "2.3798 -4.1219 0.0000", "-2.3798 1.3740 4.3321"], "supercell_matrix": [[-2, -3, -1], [0, 2, -1], [3, 0, -1]], "nearest_image_Å": 12.7, "means_over_directions_in_r²SCAN": {"optical_permittivity": 3.1, "static_permittivity": 10.1, "mean_longitudinal_optical_phonon_meV": 108}, "masses_of_one_band_and_valley_in_HSE06": {"electron": {"density_of_states": 0.38, "harmonic_mean": 0.38}, "hole": {"density_of_states": 2.1, "harmonic_mean": 0.9}}}, "notes_on_the_results": {"notes_with_values_in_HSE06_unless_they_name_another_method": ["Ga_Al–Ga_Al(-1) is never the lowest charge (a negative U), by at least 0.32 eV: 0 and -2 are equal at 7.48 eV from the valence band's edge."]}, "run_times": ["HSE06 relaxation and search for lower electronic states in our DFT code, 3 runs (190 atoms): 19 to 22 s each on one H100.", "HSE06 in our DFT code: both charges' relaxations, the points of both curves, and the searches for lower electronic states (190 atoms): 153 s on one H100.", "HSE06 relaxation of the perfect supercell, and band edges in the primitive cell, in our DFT code (190 atoms): 22 s on one H200.", "HSE06 electron–phonon couplings with the band edges in our DFT code (190 atoms): 71 s on one H100.", "DD-r²SCAN in our DFT code: both charges' relaxations, the points of both curves, and the searches for lower electronic states (190 atoms): 180 s on one H100.", "DD-r²SCAN relaxation of the perfect supercell, and band edges in the primitive cell, in our DFT code (190 atoms): 14 s on one H200.", "HISS in our DFT code: both charges' relaxations, the points of both curves, and the searches for lower electronic states (190 atoms): 275 s on one H100.", "HISS relaxation of the perfect supercell, and band edges in the primitive cell, in our DFT code (190 atoms): 28 s on one H200.", "r²SCAN in our DFT code: both charges' relaxations, the points of both curves, and the searches for lower electronic states (190 atoms): 511 s on 32 vCPUs (Intel Xeon 6975P-C).", "r²SCAN relaxation of the perfect supercell, and band edges in the primitive cell, in our DFT code (190 atoms): 12 s on 32 vCPUs (AMD EPYC)."]}